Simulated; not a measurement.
{"formula": "ZrTiInAl", "space_group": "P4mm", "property": "electric field gradients and quadrupole couplings", "method": {"name": "r²SCAN", "program": "our DFT code", "known_error": "In our tests on 74 crystals, none a known magnet or with a U, 83 quadrupole couplings lay typically 10% from the measured ones, but small ones can be far off, and in four salts with nearly degenerate d orbitals Fe's Mössbauer splittings were mostly 1.6 to 3 times too large."}, "notes": ["The gradients are for atoms at rest. Vzz is the tensor's principal value of largest size. A coupling is the size of eQVzz/h, for the isotope's tabulated quadrupole moment Q (Stone, IAEA, INDC(NDS)-0833, 2021).", "Spin–orbit coupling is left out, which can move the gradients at and beside In. In our tests it moved some heavy elements' by next to nothing, and Bi's in Bi₂Se₃ by over half.", "The gradients are those of the magnetic state, whose order, uneven filling of the orbitals or slight distortion can give a site a gradient or an asymmetry that the structure's symmetry forbids. Where it makes a site's atoms differ, the largest is given. An NQR line leaves out the hyperfine field of that order, which would split it."], "caution": "Some of these results are doubtful; see the notes after them.", "structure": {"cell": {"a": 2.99, "c": 8.518}, "sites": [["Zr", "1a", 0, 0, 0], ["Ti", "1a", 0, 0, 0.4616], ["In", "1b", 0.5, 0.5, 0.7184], ["Al", "1b", 0.5, 0.5, 0.2439]], "relaxed_in": "r²SCAN", "starting_structure": "a calculated one from the Alexandria database"}, "values": {"sites": {"Zr": {"Vzz_1e21_V_per_m2": 3.45, "asymmetry": 0.0, "isotope": "91Zr", "quadrupole_coupling_size_MHz": 14.7, "highest_NQR_line_MHz": 4.41}, "Ti": {"Vzz_1e21_V_per_m2": 2.9, "asymmetry": 0.0, "isotope": "49Ti", "quadrupole_coupling_size_MHz": 17.3, "highest_NQR_line_MHz": 3.71}, "In": {"Vzz_1e21_V_per_m2": -13.3, "asymmetry": 0.0, "isotope": "115In", "quadrupole_coupling_size_MHz": 248, "highest_NQR_line_MHz": 41.3}, "Al": {"Vzz_1e21_V_per_m2": -2.63, "asymmetry": 0.0, "Vzz_axis": "along c", "isotope": "27Al", "quadrupole_coupling_size_MHz": 9.33, "highest_NQR_line_MHz": 2.8}}}, "ground_state": {"method": "r²SCAN", "program": "our DFT code", "energy_above_hull_meV_per_atom": 46, "magnetic_order": "antiferromagnetic", "kind_of_order_is_decided_in_this_method": false}, "repeats": [{"of": "a calculation of field gradients", "report": ["Electric field gradients at Al, by VASP in r²SCAN, for the crystal at rest. Vzz is the tensor's principal value of largest size, in 10²¹ V/m², and η its asymmetry. C_Q is the size of eQVzz/h, for ²⁷Al, which has spin 5/2 and Q = +146.6 mb. Every atom is held where it was in our DFT code's calculation of the field gradients.", "Al: Vzz = −2.70 along c and η = 0, so ²⁷Al has C_Q = 9.56 MHz and its highest NQR line at 2.87 MHz.", "Vzz at other sites: Zr +3.29, Ti +2.99, In −12.2.", "Spin–orbit coupling is left out, which can move the gradients at and beside In.", "In our tests in r²SCAN, gradients of over 10²¹ V/m² differed between the two codes by 2.5% in the median, and by 14% or more at one site in ten.", "The number of sites follows from the structure, which the repeat holds, so it isn't checked."]}], "notes_on_the_results": {"notes": ["By Löwdin's projections, Al's p orbital along the axis of Vzz holds 0.96 electrons, and the two across it 0.75 each on average. These counts move charge from anions to cations, so they compare only between sites with like neighbours, and to about 0.03 electron. In our tests such counts followed large changes of a gradient, but not always those of about 10%.", "At Zr, Ti and In, a coarser mesh of k-points may change the gradient by up to a quarter, or by 0.04 × 10²¹ V/m² where it is small.", "The remaining notes are on the crystal's structure and ground state.", "The magnetic order is undecided, since the lowest states are too close to rank with confidence. Only some starts reach its moments, and DFT often gives such a metal moments that the real one lacks, so this one's may not be real."]}, "run_times": {"this_property": ["Our DFT code, r²SCAN single point with electric field gradients, 2 runs (8 atoms, spin-polarised): 30 s (1,600 k-points) and 50 s (2,700 k-points) on 16 vCPUs (AMD EPYC).", "Our DFT code, r²SCAN single point (8 atoms, 1,600 k-points, spin-polarised): 35 s on 16 vCPUs (AMD EPYC).", "Together these used 31 vCPU-minutes."]}}